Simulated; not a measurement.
{"formula": "MgCoSnF6", "space_group": "P312", "property": "orbital make-up of the electronic states", "method": {"name": "r²SCAN+U (U = 2.3 eV on Co), with Löwdin's projections of the states", "program": "our DFT code", "known_error": "In our tests on eleven compounds of Cr to Ni, VASP's U, which acts on other orbitals than our DFT code's, gave the d states 1 to 9 points more of the valence edge, in one made the lowest empty state another band's, and moved the d states' centre up by up to 0.4 eV and the anion's p down by up to 0.6 in the five where those were compared, while another choice of orbitals often changes a share by 10 to 60% of itself."}, "notes": ["Our DFT code projects the states on free atoms' orbitals, made orthogonal by Löwdin's method, and our own script averages over energy, so counts and shares are approximate.", "A shell's centre is the mean energy of the middle 80% of its filled states, over all its element's atoms, and its marks are the means around their 10% and 90% points. Its count includes its share of the bonds, so a formally empty shell has one too.", "What a shell has below the lowest energy that is counted, as in the 2s bands of N, O and F, is left out, so its count can be short.", "Energies are from the valence-band top, and states are counted down to −12 eV, or −17 for Sn 5s. A shell may have gaps between its marks, so its centre is a mean and needn't be a level. Weight in a distant band can pull a mark far out, and the centre too.", "The U lowers the filled states of the shell that it acts on and raises the empty ones, so these figures depend on its size.", "The shares of the highest filled and the lowest empty state are means over any states that are degenerate with them. Those within 0.3 eV can differ, since a flatter band nearby can outweigh that state.", "The rest of the states lies in shells that aren't named, such as most elements' outer s, or in no orbital, as between the atoms. Most metals' empty p shells aren't projected on, so their neighbours' counts and shares take in part of that weight.", "These states are calculated without spin–orbit coupling, which would split Sn 5p.", "The remaining notes are on the crystal's structure and ground state.", "In our tests on five chlorides and bromides, the gap in r²SCAN with a U was up to 1.5 eV too narrow. We have tested no fluoride, whose gap may be several eV too narrow.", "r²SCAN+U can choose the wrong magnetic order, or give one to a crystal that really has none."], "caution": "The crystal's structure or ground state is in some doubt; see the notes after the results.", "structure": {"cell": {"a": 5.324, "c": 5.084}, "sites": [["Mg", "1a", 0, 0, 0], ["Co", "1c", "1/3", "2/3", 0], ["Sn", "1f", "2/3", "1/3", 0.5], ["F", "6l", 0.0241, 0.3256, 0.7878]], "relaxed_in": "r²SCAN+U (U = 2.3 eV on Co)", "starting_structure": "a calculated one from the Alexandria database"}, "values": {"filled_shells": {"Co 3d": {"electrons_per_atom": 7.1, "centre_eV": -2.59, "lower_mark_eV": -5.8, "upper_mark_eV": -0.5}, "Sn 5s": {"electrons_per_atom": 1.9, "centre_eV": -3.26, "lower_mark_eV": -7.1, "upper_mark_eV": -0.3}, "Sn 5p": {"electrons_per_atom": 0.6, "centre_eV": -5.0, "lower_mark_eV": -6.0, "upper_mark_eV": -3.3}, "F 2p": {"electrons_per_atom": 5.7, "centre_eV": -4.34, "lower_mark_eV": -5.9, "upper_mark_eV": -2.8}}, "shares_within_0.3_eV_of_the_valence_band_top_percent": {"F 2p": 35, "Co 3d": 32, "Sn 5s": 31, "the rest": 2}, "shares_within_0.3_eV_of_the_conduction_band_bottom_percent": {"Co 3d": 96, "F 2p": 2, "the rest": 1}, "shares_of_the_highest_filled_state_percent": {"F 2p": 41, "Sn 5s": 36, "Co 3d": 22, "the rest": 1}, "shares_of_the_lowest_empty_state_percent": {"Co 3d": 95, "F 2p": 2, "Sn 5p": 1, "the rest": 2}}, "ground_state": {"method": "r²SCAN+U", "program": "our DFT code", "energy_above_hull_meV_per_atom": 65, "magnetic_order": "antiferromagnetic", "kind_of_order_is_decided_in_this_method": false}, "notes_on_the_results": {"notes": ["The remaining notes are on the crystal's structure and ground state.", "The magnetic order is undecided, since the lowest states are too close to rank with confidence.", "The electrons with a U may settle in several states, and this is the lowest that a search found in this cell."]}, "run_times": {"this_property": ["Our DFT code, r²SCAN+U single point with density of states (18 atoms, 96 k-points, 768-point k-mesh for the density of states, spin-polarised): 73 s on 16 vCPUs (AMD EPYC)."]}}